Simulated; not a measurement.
{"formula": "Li2ZrF6", "space_group": "P-31m", "property": "band gap", "method": {"name": "HSE06, without phonons or spin–orbit coupling, but for the values that name the coupling", "program": "dft"}, "notes": ["HSE06's band edges were sought on its k-mesh, at points where the ground state's bands lie at or near their edges, and where its own levels pointed to a narrower gap. So a place that symmetry doesn't fix is usually taken from those bands, and is only rough.", "Coordinates of k are in the reciprocal axes of the conventional cell."], "structure": {"cell": {"a": 4.951, "c": 4.642}, "sites": [["Li", "2c", "1/3", "2/3", 0], ["Zr", "1b", 0, 0, 0.5], ["F", "6k", 0.3304, 0, 0.2431]], "relaxed_in": "r²SCAN", "starting_structure": "a measured one from the Crystallography Open Database"}, "values": {"band_gap_eV": 9.04, "gap_type": "indirect", "valence_top_at": "Γ", "conduction_bottom_at": "M", "least_direct_gap_eV": 9.13, "least_direct_gap_at": "near k = (0.44, 0, 0)", "band_gap_with_spin_orbit_eV": 9.02}, "ground_state": {"method": "r²SCAN", "program": "dft", "energy_above_hull_meV_per_atom": 0, "band_gap_eV": 7.5, "magnetic_order": "none"}, "notes_on_the_results": {"notes": ["The gap with spin–orbit coupling is HSE06's, less the 0.02 eV that the coupling takes from the gap in r²SCAN on this structure."], "on_the_method": {"known_error": "In our tests on 19 halides to which it gave over 6 eV, HSE06 was 2 eV narrower than the measured gap on average."}}, "run_times": {"this_property": ["HSE06 single point with band energies (9 atoms, 4×4×4 k-mesh, bands at 3 k-points): 6 s on 16 vCPUs (Intel Xeon 6975P-C).", "r²SCAN+SOC single point with band energies (9 atoms, 5×5×5 k-mesh, with a search for the band edges over many further k-points): 5 s on 16 vCPUs (AMD EPYC).", "Together these used 2.9 vCPU-minutes.", "Of these, the runs added for a study of the band edges with spin–orbit coupling (methods run: r²SCAN+SOC) used 80 vCPU-seconds.", "A calculation may also rest on runs that weren't added for it."]}}